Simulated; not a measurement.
{"formula": "BaIr2O6", "space_group": "P-31m", "property": "core-level shift in X-ray photoemission", "of": {"line": "Ba 3d", "reference": "barium, in space group 229"}, "method": {"name": "r²SCAN without spin–orbit coupling, with a core electron lifted to the Fermi level on one atom in a supercell of 54 atoms, and the valence electrons relaxed (ΔSCF). Our own script subtracts the reference crystal's result", "program": "VASP 6.6.1", "known_error": "Our only tests on magnets were ten lines of Fe, Co, Ni, NiO, Co₃Sn₂S₂, CuBi₂O₄ and VN (to which r²SCAN gives moments), of which divalent Cu's lay 1.5 eV below the measured one, and the others from 0.7 below to 0.4 above, while in ionic oxides without moments most lines were about 1 eV too high."}, "notes": ["The spins were started in the crystal's antiferromagnetic order. The reference, barium, is calculated with no moments allowed, so any shift includes what the moments themselves do.", "A positive shift is a higher binding energy than the reference's. The initial-state part is from the level's depth in the ground state, and the screening part is positive where the hole is screened less well than in the reference. Satellites, vibrations and surfaces are left out.", "The level's depth is from the crystal's own cell, and the screening part from two runs of the supercell with the same settings, with the hole and without. There the hole's atom is a species of its own, and the others may have softer PAW files.", "The reference was calculated at its measured structure.", "The remaining notes are on the crystal's structure and ground state.", "Without a U, r²SCAN can turn an insulating oxide or halide with moments into a metal.", "r²SCAN can give a metal moments that are too large, or that the real one lacks, and can choose the wrong order."], "caution": "Some of these results are doubtful; see the notes after them.", "structure": {"cell": {"a": 5.315, "c": 5.555}, "sites": [["Ba", "1a", 0, 0, 0], ["Ir", "2d", "1/3", "2/3", 0.5], ["O", "6k", 0.3949, 0, 0.3065]], "relaxed_in": "r²SCAN", "starting_structure": "a calculated one from the Open Quantum Materials Database"}, "values": {"binding_energy_from_the_fermi_level_eV": 779.32, "binding_energy_shift_eV": -1.18, "initial_state_part_eV": -2.75, "screening_part_eV": 1.57, "counted_from": "the Fermi level", "reference_counted_from": "the Fermi level"}, "ground_state": {"method": "r²SCAN", "program": "our DFT code", "energy_above_hull_meV_per_atom": 21, "magnetic_order": "antiferromagnetic"}, "notes_on_the_results": {"notes": ["A magnetic oxide or halide that has no gap here may be a false metal, whose orbitals can rearrange throughout the supercell once the hole lowers the symmetry, and so make the hole too cheap. A cell of 18 atoms gives the same cost within 0.1 eV, which shows no sign of such a rearrangement. It doesn't tell whether the real crystal has a gap.", "The remaining notes are on the crystal's structure and ground state.", "Spin–orbit coupling takes the ground state's density of states at the Fermi level from 0.10 to 0.03 per eV per atom.", "The moments vanish in a run with spin–orbit coupling, so the magnetic order that is given may exist only without it."]}, "run_times": {"this_property": ["VASP, r²SCAN ground state with its core levels, 2 runs: 29 s (1 atom, 15×15×15 k-mesh) and 23 min (18 atoms, 500 k-points, spin-polarised) on 16 vCPUs.", "VASP, r²SCAN ΔSCF core-level binding energy from a ground state and a core-hole run, 3 runs: from 4.1 min (18 atoms, 108 k-points, spin-polarised) to 9.3 min (54 atoms, 36 k-points, spin-polarised) on 16 vCPUs, summing to 19 min.", "Together these used 11 vCPU-hours.", "Its runs, timed or not, include those on its reference."]}}